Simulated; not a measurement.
{"film": "amorphous HfSiO₄", "guest": "Sr", "method": "Plane-wave PAW DFT in our DFT code, at Γ, in fixed periodic cells with one added atom of the guest. Many starts were proposed by a learned potential, and r²SCAN found every structure here, with a cutoff of 330 eV, coarse grids and a held total spin. Energies are single points at those structures, with a free spin and the program's search for lower electronic states, in r²SCAN, r²SCAN+rVV10 and PBEsol at 570 eV, and in HSE06 and DD-PBE0 at 510 eV. (The cutoffs are smooth, and the program's warnings quote their upper ends, 10% higher.) Another method may prefer another site, spin or path than r²SCAN's. DD-PBE0 is PBE0 with 1/ε∞ of exact exchange, here 0.33. A full shell with a wide gap was tested for a magnetic state only in r²SCAN. There is no spin–orbit coupling, and no thermal or zero-point term. A cell's highest filled and lowest empty Kohn–Sham levels are given where they lie at the guest, shifted for its images, which can put them outside the gap.", "cells": "The film is modelled by 6 periodic cells, with no surface, which were chosen from 8 for a low energy, a wide gap and few dangling bonds. First the learned potential PET-MAD-S 1.6 quenched them from the melt at a median rate of about 70 K/ps, with springs to keep hot anions from pairing. r²SCAN, in an earlier build of our DFT code, then aged each by keeping whichever of over 100 local disturbances lowered it, and r²SCAN+rVV10 relaxed it to zero stress. This record uses 3 of them.", "check_against_measurements": "We found no measured energy of solution or charge level to check these against. Ten ions' bonds in silica, two silicate glasses and As₂Se₃ were a mean of 3.7% from those in X-ray absorption, and mostly too long, which missed our mark of 3%. The measured ions have compensating charges nearby, which these lack, and six are in a glass of another composition.", "known_errors": "Cells scatter by a median 0.14 eV, and in 10 trials another seed's first search moved the stablest energy by a mean of 0.15 eV (each about 6% of a typical one), and at worst by 0.65 eV. In cells four times as large, 9 energies at charge +1 moved by a mean of 0.02 eV (about 1%), 16 at +2 by 0.10 eV (2%), and 10 at higher charges by 0.25 eV (5%), and at worst by 0.53 eV. About a tenth of charged sites have a potential that is centred away from the guest, and can be further off. VASP's r²SCAN, at the same structures, differed from 21 energies of solution by a mean of 0.04 eV (1.5%). A search twice as hard found a site over 0.1 eV lower for 16 of 81 charges, and ended that much higher for 3. Real films have rarer and deeper sites, and other defects, than a few small cells do, and their density may differ.", "film_alone": {"atoms_in_a_cell": {"Hf": 18, "O": 72, "Si": 18}, "density_g_per_cm3": 5.52, "r²SCAN_permittivity_at_Γ_as_a_median_of_three_cells": {"static": 8.7, "optical": 3.03}, "gap_at_Γ_eV": {"r²SCAN": 4.81, "r²SCAN+rVV10": 4.77, "PBEsol": 4.25, "HSE06": 5.96, "DD-PBE0": 7.52}}, "definitions": "An energy of solution is that of moving one atom from its own crystal (fcc Sr, relaxed in each semilocal method on a dense mesh), or from the vacuum, to the lowest site found in a cell. Any electrons go to or from the middle of that method's gap. A real contact sets another Fermi level, and each eV higher adds the charge × 1 eV, so a negative energy needn't mean that the metal dissolves. A charge is the whole cell's, and needn't be the guest's oxidation state. Its images are corrected by Kumagai and Oba's scheme. Charges from 0 to +2 were tried. A learned potential relaxed over 100 starts in a cell, in its voids and its bonds, and at each charge r²SCAN relaxed the lowest few and some others. In cell 1 r²SCAN also started from low sites found there for Ba, In and Ag. In cell 2 r²SCAN also started from low sites found there for Ba, Mo and Ag. In cell 3 r²SCAN also started from low sites found there for Ag, Ba and Mo. The guest replaces no atom, so a slow reaction with the film could end lower. A charge has values only if r²SCAN leaves no loose electron, hole or spin in the film in at least half of the cells, though the film's own bonds may take up or give a pair of electrons. A level under 0 or over the gap lies in a band. Two of the film's atoms count as bonded up to 0.33 Å over their covalent radii's sum, unless both are Si, Ge, B or P and they share two or more N, O or C neighbours. A bond is listed as broken or made only if their distance also changes by over 0.5 Å, and a metal's contacts with metals, Si or Ge aren't listed.", "stablest_charge_at_mid-gap": {"r²SCAN": "+2", "r²SCAN+rVV10": "+2", "PBEsol": "+2", "HSE06": "+2", "DD-PBE0": "+2"}, "its_mean_energy_of_solution_eV": {"from_its_crystal": {"r²SCAN": -4.89, "r²SCAN+rVV10": -5.16, "PBEsol": -4.56}, "from_the_free_atom": {"r²SCAN": -6.72, "r²SCAN+rVV10": -7.13, "PBEsol": -6.37, "HSE06": -6.57, "DD-PBE0": -6.92}}, "mean_charge_levels_over_the_valence_edge_eV": {"r²SCAN": {"+2/0": 3.85}, "r²SCAN+rVV10": {"+2/0": 3.83}, "PBEsol": {"+2/0": 3.44}, "HSE06": {"+2/0": 4.68}, "DD-PBE0": {"+2/0": 5.61}}, "methods_agree_on": {"the_stablest_charge": true, "the_sign_from_its_crystal": true, "the_sign_from_the_free_atom": true}, "by_charge": {"0": {"mean_from_its_crystal_eV": {"r²SCAN+rVV10": -2.27, "PBEsol": -1.91}, "mean_from_the_free_atom_eV": {"r²SCAN": -3.82, "r²SCAN+rVV10": -4.25, "PBEsol": -3.73, "HSE06": -3.17, "DD-PBE0": -3.22}, "r²SCAN_lowest_sites": {"cell 1": {"film's_bonds_changed": {"broken": {"Hf–O": 3, "Si–O": 1}, "made": {"Hf–O": 3}}, "neighbours_Å": "O 2.41, O 2.45, O 2.54, O 2.56, O 2.69, O 2.70, O 2.86, O 2.90", "guest's_Bader_charge_e": 1.68, "cell's_moment_μB": 0}, "cell 2": {"from_its_crystal_eV": -2.14, "film's_bonds_changed": {"broken": {"Hf–O": 3, "Si–O": 1}, "made": {"Hf–O": 4}}, "neighbours_Å": "O 2.42, O 2.50, O 2.56, O 2.63, O 2.68, O 2.72, O 2.88, O 3.09", "guest's_Bader_charge_e": 1.68, "cell's_moment_μB": 0, "atoms_within_3.6_Å_of_the_guest_xyz": "O -1.54 -1.67 -0.84; O 1.11 -2.09 -0.81; O -1.40 1.01 -1.89; O 2.23 1.16 0.76; O -0.37 -2.11 1.60; O -1.60 1.09 1.92; O 0.79 2.70 -0.62; O 1.45 -0.33 2.71; Si 1.96 1.12 2.38; Si 2.35 2.28 -0.44; Hf -0.50 -3.27 0.00; O 0.75 2.21 2.69; Hf -2.89 -0.92 -1.94"}, "cell 3": {"film's_bonds_changed": {"broken": {"Hf–O": 1, "Si–O": 1}, "made": {"Hf–O": 1}}, "neighbours_Å": "O 2.40, O 2.43, O 2.61, O 2.63, O 2.69, O 2.78, O 2.79, O 3.03", "guest's_Bader_charge_e": 1.68, "cell's_moment_μB": 0, "atoms_within_3.6_Å_of_the_guest_xyz": "O 1.11 2.13 -0.04; O -1.60 -1.63 -0.83; O 0.31 -2.15 1.44; O 0.81 -1.19 -2.20; O -0.95 0.34 2.50; O -2.70 0.63 -0.18; O -0.31 1.44 -2.37; O 2.94 0.38 0.61; Si -3.06 -0.88 -0.70; O 2.51 -2.10 0.11; Si 2.70 1.97 0.24; Hf 0.11 3.21 -1.44; Hf -0.91 -1.70 2.97; Hf -0.70 -2.52 -2.41"}}}, "+2": {"mean_from_its_crystal_eV": {"r²SCAN": -4.89, "r²SCAN+rVV10": -5.16, "PBEsol": -4.56}, "mean_from_the_free_atom_eV": {"r²SCAN": -6.72, "r²SCAN+rVV10": -7.13, "PBEsol": -6.37, "HSE06": -6.57, "DD-PBE0": -6.92}, "r²SCAN_lowest_sites": {"cell 1": {"from_its_crystal_eV": -5.02, "charge_correction_in_that_eV": 0.98, "film's_bonds_changed": {"broken": {"Hf–O": 3}, "made": {"Hf–O": 3}}, "neighbours_Å": "O 2.42, O 2.42, O 2.55, O 2.57, O 2.63, O 2.71, O 2.74", "guest's_Bader_charge_e": 1.69, "cell's_moment_μB": 0, "atoms_within_3.6_Å_of_the_guest_xyz": "O 2.16 -0.99 -0.48; O 0.63 0.99 2.12; O 0.19 -0.09 -2.54; O -2.39 -0.91 0.27; O 0.46 -2.23 1.31; O -2.03 0.75 -1.64; O 1.12 2.34 -0.89; O -1.90 1.95 1.81; Si -1.08 0.89 -2.95; Si -0.41 2.29 2.36; Si -3.18 -0.15 -0.95; Si 1.91 0.42 2.99; Hf 2.46 -2.46 0.90"}, "cell 2": {"from_its_crystal_eV": -4.9, "charge_correction_in_that_eV": 0.81, "film's_bonds_changed": {"broken": {"Hf–O": 1}}, "neighbours_Å": "O 2.53, O 2.54, O 2.56, O 2.58, O 2.69, O 2.73, O 2.74, O 2.89", "guest's_Bader_charge_e": 1.69, "cell's_moment_μB": 0}, "cell 3": {"from_its_crystal_eV": -4.75, "charge_correction_in_that_eV": 0.87, "film's_bonds_changed": {"broken": {"Hf–O": 1, "Si–O": 1}, "made": {"Si–O": 1}}, "neighbours_Å": "O 2.42, O 2.44, O 2.54, O 2.65, O 2.86, O 2.94, O 2.94, O 2.95", "guest's_Bader_charge_e": 1.69, "cell's_moment_μB": 0, "atoms_within_3.6_Å_of_the_guest_xyz": "O 1.20 2.10 -0.17; O -1.82 -1.22 -1.06; O 0.09 -2.05 1.50; O 0.64 -1.08 -2.33; O 2.19 -1.84 0.09; O -1.07 0.42 2.71; O -2.82 0.84 0.14; O -0.49 1.61 -2.43; O 3.19 0.42 0.59; Si -3.23 -0.54 -0.63; Si 1.50 -2.80 1.21; Si 2.78 1.97 0.22; Hf -0.90 -2.33 -2.51; Hf 0.07 3.29 -1.40"}}}}, "charges_with_no_value": {"+1": "In r²SCAN an electron lies in the film, away from the guest, in most or all of the cells."}, "doubts": ["Some of these results are doubtful; see the notes after them."], "notes_on_the_results": {"doubts": ["At charge 0 in cell 1, in r²SCAN, r²SCAN+rVV10, PBEsol, HSE06 and DD-PBE0, an electron lies in the film, away from the guest.", "At charge 0 in cell 3, in PBEsol, an electron lies in the film, away from the guest.", "At charge +2 in cell 3, the film ends 0.25 eV lower in r²SCAN once the guest is taken out again, and that gain isn't counted."]}, "run_times": ["the guest's starting places, by geometry alone, 3 runs: 6 to 7 s each on 4 vCPUs (AMD EPYC 9755).", "relaxations with a learned potential, and not DFT, 18 runs (109 atoms): 5 to 19 s each on one shared H100.", "relaxations at each charge, in r²SCAN at the searches' cutoff, in our DFT code, 3 runs (109 atoms): 42 to 70 s each on one H100.", "relaxations at each charge, in r²SCAN at the searches' cutoff, in our DFT code, 8 runs (109 atoms): 69 to 592 s each on 4 vCPUs (AMD EPYC 9755).", "single points in r²SCAN, then r²SCAN+rVV10, then PBEsol, with the search for lower states, in our DFT code, 9 runs (108 to 109 atoms): 143 to 561 s each on 8 vCPUs (AMD EPYC, AMD EPYC 9755).", "single points in HSE06, then DD-PBE0, with the search for lower states, in our DFT code, 3 runs (108 atoms): 18 to 23 s each on one H200.", "relaxations of the film with the guest taken out, in r²SCAN at the searches' cutoff, in our DFT code, 3 runs (108 atoms): 171 to 209 s each on 4 vCPUs (AMD EPYC 9755).", "single points in r²SCAN, with the search for lower states, in our DFT code, 3 runs (108 atoms): 79 to 106 s each on 8 vCPUs (AMD EPYC 9755).", "single points in HSE06, then DD-PBE0, with the search for lower states, in our DFT code, 6 runs (109 atoms): 18 to 55 s each on one H100.", "the free atom in r²SCAN, in our DFT code (1 atoms): 42 s on 8 vCPUs (AMD EPYC).", "the free atom in r²SCAN+rVV10, in our DFT code (1 atoms): 44 s on 8 vCPUs (AMD EPYC).", "the free atom in PBEsol, in our DFT code (1 atoms): 8 s on 8 vCPUs (AMD EPYC).", "the free atom in HSE06, in our DFT code (1 atoms): 36 s on 8 vCPUs (AMD EPYC).", "the free atom in DD-PBE0, in our DFT code (1 atoms): 45 s on 8 vCPUs (AMD EPYC 9755).", "the guest's own crystal, relaxed in r²SCAN, in our DFT code (1 atoms): 41 s on 8 vCPUs (AMD EPYC).", "the guest's own crystal, relaxed in r²SCAN+rVV10, in our DFT code (1 atoms): 44 s on 8 vCPUs (AMD EPYC).", "the guest's own crystal, relaxed in PBEsol, in our DFT code (1 atoms): 12 s on 8 vCPUs (AMD EPYC)."]}